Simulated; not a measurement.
{"formula": "(NH4)2NaAlF6", "space_group": "Fm-3m", "property": "Seebeck coefficient against doping and temperature", "of": {"carriers": "electrons"}, "method": {"name": "Boltzmann equation at a constant relaxation time, on HSE06's bands with spin–orbit coupling, as our own script fitted them to its levels and r²SCAN's", "program": "The DFT code and BoltzTraP2 26.3.1", "known_error": "In our only tests with gaps over 1 eV in r²SCAN, on three oxides and TiCoSb, whose gaps reach 2.2 eV, it fell short of all 14 measured coefficients, typically by a third."}, "notes": ["BoltzTraP2 interpolated the bands from 37 k-points that symmetry leaves distinct, and misses further points near the edges by about 1 meV.", "Each mass is that of one parabolic band with as many electrons and the same conductivity or Seebeck coefficient.", "While one sign of carrier conducts, the coefficient depends on how the relaxation time changes with energy, and not on its length. The second set of values has scattering in proportion to the density of states, which in doped crystals missed measurements by more, nearly always falling short, and sometimes had the wrong sign.", "The highest power factor is sought among the dopings of 10¹⁷ to 10²¹ per cm³ that give the coefficient the carriers' own sign, and leave the Fermi level within 0.5 eV of the gap.", "Doping only moves the Fermi level in the static crystal's bands, which is crude at 10²¹ per cm³. Phonon drag and polarons are left out, and whether the crystal can be so doped or so heated isn't calculated.", "The remaining notes are on the crystal's structure and ground state.", "The gap in r²SCAN is typically 20 to 30% too narrow, by our tests."], "caution": "Some of these results are doubtful; see the notes after them.", "values": {"net_doping_per_cm3": [1e+18, 1e+19, 1e+20, 1e+21], "seebeck_coefficient_microvolt_per_K": {"300 K": [-413, -221, -72, null], "600 K": [-502, -306, -130, null], "900 K": [-556, -359, -173, null]}, "seebeck_coefficient_with_scattering_by_density_of_states_microvolt_per_K": {"300 K": [-364, -179, -48, null], "600 K": [-455, -261, -95, null], "900 K": [-508, -312, -133, null]}, "conductivity_over_relaxation_time_1e18_per_ohm_m_s": {"300 K": [0.052, 0.52, 5.1, null], "600 K": [0.051, 0.51, 5.0, null], "900 K": [0.051, 0.51, 5.0, null]}, "fermi_level_above_the_conduction_band_bottom_eV": {"300 K": [-0.06, 0.01, 0.14, null], "600 K": [-0.17, -0.05, 0.13, null], "900 K": [-0.31, -0.12, 0.1, null]}, "conductivity_mass_in_electron_masses": {"300 K": [0.54, 0.54, 0.55, null], "600 K": [0.55, 0.55, 0.56, null], "900 K": [0.56, 0.56, 0.57, null]}, "seebeck_mass_in_electron_masses": {"300 K": [0.53, 0.53, 0.54, null], "600 K": [0.54, 0.54, 0.54, null], "900 K": [0.54, 0.54, 0.54, null]}, "highest_power_factor_over_relaxation_time_1e10_W_per_m_K2_s": {"300 K": 3.1, "600 K": 8.6, "900 K": 16}, "doping_at_that_power_factor_per_cm3": {"300 K": 4e+19, "600 K": 1e+20, "900 K": 2e+20}, "seebeck_coefficient_at_that_power_factor_microvolt_per_K": {"300 K": -129, "600 K": -130, "900 K": -131}, "gap_of_these_bands_eV": 9.05}, "structure": {"cell": {"a": 8.364}, "sites": [["Na", "4a", 0, 0, 0], ["Al", "4b", 0.5, 0.5, 0.5], ["N", "8c", 0.25, 0.25, 0.25], ["H", "32f", 0.3204, 0.3204, 0.3204], ["F", "24e", 0.2832, 0, 0]], "relaxed_in": "r²SCAN", "starting_structure": "a measured one from the Crystallography Open Database"}, "ground_state": {"method": "r²SCAN", "program": "dft", "energy_above_hull_meV_per_atom": 0, "magnetic_order": "none"}, "notes_on_the_results": {"notes": ["The bands are r²SCAN's, corrected by a fit to HSE06's own levels at 38 k-points. Near the edges the fit misses a point that is left out of it by about 1 meV, on average.", "The bands have a gap of 9.05 eV, against a gap of 7.62 eV in r²SCAN with spin–orbit coupling.", "Within 0.3 eV of their bottom, the conduction bands have minima at Γ (one valley).", "A null Seebeck coefficient at one doping is where the Fermi level would lie over 0.5 eV beyond the gap, which wasn't calculated."]}, "run_times": {"this_property": ["r²SCAN+SOC single point with band energies, 3 runs (18 atoms, 4×4×4 k-mesh): from 6 s (bands at 8 k-points) to 9 s (bands at 38 k-points) on 16 vCPUs (AMD EPYC), summing to 22 s.", "r²SCAN+SOC single point with band energies (18 atoms, 4×4×4 k-mesh, bands at 7 k-points): 14 s on 4 vCPUs (AMD EPYC).", "Gaussian-process model of a hybrid's correction to the bands, 3 runs: 1 s each on 4 vCPUs (AMD EPYC), summing to 3 s.", "HSE06+SOC single point with band energies, 2 runs (18 atoms, 4×4×4 k-mesh, light settings): 47 s (bands at 12 k-points) and 51 s (bands at 18 k-points) on 16 vCPUs (AMD EPYC).", "BoltzTraP2, band interpolation and Boltzmann transport (18 atoms, 10 bands, 37 irreducible k-points): 6 s on 4 vCPUs (AMD EPYC).", "BoltzTraP2, band interpolation and search for valleys (18 atoms, 10 bands, 37 irreducible k-points): 3 s on 4 vCPUs (AMD EPYC).", "Together these used 34 vCPU-minutes."]}}